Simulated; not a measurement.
{"formula": "LaCeZn2As2O2", "space_group": "P4mm", "property": "magnetic ground state among collinear orders", "method": {"name": "r²SCAN", "program": "dft", "known_error": "On compounds of Ce, Yb and the actinides in our tests, it told rightly whether a magnet has a net moment or is an antiferromagnet in 29 of 41, and gave moments to 30 of 43 that have no magnetic order. Its competing phases and elements may have used any of our builds. Put on one zero, their energies agreed within 0.13 meV per atom in nine of ten, but about one magnetic run in fifty ended in another state."}, "notes": ["The moments are spins alone, and a site's is that within a sphere whose radius is about 0.4 of its atom's shortest bond.", "r²SCAN leaves the 4f electron of trivalent Ce at the Fermi level, which can make an insulator a metal. A partly filled 4f shell has several states in r²SCAN, and a calculation can end in one that is up to 0.1 eV per atom above the lowest.", "r²SCAN can give a metal moments that are too large, or that the real one lacks, and can choose the wrong order.", "The moment on Ce is the spin alone, without the orbital moment, which opposes the spin and is usually larger."], "caution": "Some of these results are doubtful; see the notes after them.", "structure": {"cell": {"a": 4.071, "c": 9.07}, "sites": [["La", "1a", 0, 0, 0], ["Ce", "1b", 0.5, 0.5, 0.267], ["Zn", "2c", 0.5, 0, 0.6329], ["As", "1a", 0, 0, 0.4631], ["As", "1b", 0.5, 0.5, 0.8036], ["O", "2c", 0.5, 0, 0.1365]], "relaxed_in": "r²SCAN", "starting_structure": "a calculated one from the Open Quantum Materials Database"}, "values": {"magnetic_order": "ferromagnetic", "kind_of_order_is_decided_in_this_method": false, "net_moment_μB_per_formula_unit": 1.0, "magnetisation_T": 0.077, "site_moments_μB": {"Ce": 0.91}, "spin_polarisation_at_fermi_level_percent": null, "list_of_orders": [{"order": "spins opposed in half of the Ce–Ce pairs at 4.07 Å and all at 9.07 Å", "energy_meV_per_magnetic_atom": -0.7}, {"order": "spins opposed in none of the Ce–Ce pairs at 4.07 Å and all at 9.07 Å", "energy_meV_per_magnetic_atom": 0.0}, {"order": "parallel spins", "energy_meV_per_magnetic_atom": 0}, {"order": "spins opposed in none of the Ce–Ce pairs at 4.07 Å and half at 9.07 Å", "energy_meV_per_magnetic_atom": 0.1}, {"order": "spins opposed in all of the Ce–Ce pairs at 4.07 Å and all at 9.07 Å", "energy_meV_per_magnetic_atom": 1.6}]}, "ground_state": {"method": "r²SCAN", "program": "dft", "energy_above_hull_meV_per_atom": 0}, "notes_on_the_results": {"notes": ["By their coarse meshes of k-points, the list's energies can be several meV off.", "The magnetic order is undecided, since the lowest states are too close to rank with confidence. One of them has opposed spins and no net moment, and the values are for another.", "This is the lowest state found from ten collinear starts. The list's distances and energies, per Ce, are from rougher runs with fewer k-points, on the structure relaxed from parallel spins. With the full k-points, and relaxed only where that promised a gain, the best other state (spins opposed in none of the pairs at 4.07 Å and all at 9.07 Å) lies 0.2 meV per Ce higher. The list leaves out further states, from +1.2 up.", "In its magnetic order, a distortion shifts atoms by up to 0.03 Å, which is averaged out in the structure that is given. Before that averaging, Ce has 4 O (1 at 2.33, 2 at 2.36 and 1 at 2.38 Å).", "The ground state's bands, in r²SCAN, touch or overlap only slightly, and that functional can close a real gap.", "The search for the ground state has two passes, and its times and messages cover both. That descent is used where it ends clearly lower. The competing phases had no such descent, so a magnetic one may have a lower state too, which would raise the crystal against it. Other runs, those with parallel spins too, may have ended in higher fillings of the orbitals with no warning, so the differences between the magnetic orders can be off either way.", "The filling of the orbitals can lower the symmetry, and so split sites and k-points that would be equivalent. The space group, polarity and names of k-points here are those of the structure with any slight distortion averaged out. To within 0.01 Å, the relaxed atoms themselves have the space group Pm.", "No value is given for the spin polarisation at the Fermi level, since the states vary too steeply with energy there for an average to describe them."]}}